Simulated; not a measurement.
{"series": "Loss of an alkene from NiPr2 in MH3(NiPr2), in the gas", "what_changes": "the central atom, M", "about": "These values are gathered from the members' own records, and the series may have further members that aren't given here. A pair of members is compared in the methods that have both. The methods disagree on it if two put it in opposite orders, each by more than any stated margin, and it's otherwise too close to tell if one is within that margin. Signs are counted likewise. A percentage is null where the mean size is within the margin. Agreement between methods doesn't show that they're right.", "quantities": [{"quantity": "the reaction's enthalpy at 298 K, in kJ/mol", "methods_and_checks": ["Single points, in Gaussian bases, on PBE0-D3(BJ) structures, with shared vibrational and spin–orbit terms. CCSD(T) is in a triple-zeta basis, with MP2's correction to quadruple zeta. A member may never have been made. The check that follows covers only the members that are marked as within it. On 16 measured enthalpies of reductive elimination (of H2, CH4, SiH4 or a halogen, mostly from groups 13 and 14), ωB97M-V is off by a mean of 11 kJ/mol (3.7%), and passes the marks that were set beforehand."], "members": [{"member": "SiH3(NiPr2)", "ωB97M-V": 63.0, "PBE0-D3(BJ)": 71.2, "r²SCAN-D4": 62.2, "ωB97M(2)": 64.3, "CCSD(T)": 60.8}, {"member": "GeH3(NiPr2)", "ωB97M-V": 62.0, "PBE0-D3(BJ)": 70.0, "r²SCAN-D4": 60.8, "ωB97M(2)": 63.6, "CCSD(T)": 60.4}, {"member": "SnH3(NiPr2)", "ωB97M-V": 63.2, "PBE0-D3(BJ)": 70.9, "r²SCAN-D4": 61.2, "ωB97M(2)": 64.6, "CCSD(T)": 61.3}], "agreement": {"margin": 4.0, "all methods": {"on_each_member's_sign": {"agree": 3, "disagree": 0}, "on_each_pair's_order": {"agree": 0, "disagree": 0, "too_close_to_tell": 3}}, "PBE0-D3(BJ) against ωB97M-V": {"on_each_member's_sign": {"agree": 3, "disagree": 0}, "on_each_pair's_order": {"agree": 0, "disagree": 0, "too_close_to_tell": 3}, "mean_difference": 7.97, "mean_absolute_difference_as_percent_of_the_mean_size": 12.7, "mean_absolute_difference_in_changes_between_members_as_percent_of_their_mean_size": null}, "r²SCAN-D4 against ωB97M-V": {"on_each_member's_sign": {"agree": 3, "disagree": 0}, "on_each_pair's_order": {"agree": 0, "disagree": 0, "too_close_to_tell": 3}, "mean_difference": -1.33, "mean_absolute_difference_as_percent_of_the_mean_size": 2.1, "mean_absolute_difference_in_changes_between_members_as_percent_of_their_mean_size": null}, "ωB97M(2) against ωB97M-V": {"on_each_member's_sign": {"agree": 3, "disagree": 0}, "on_each_pair's_order": {"agree": 0, "disagree": 0, "too_close_to_tell": 3}, "mean_difference": 1.43, "mean_absolute_difference_as_percent_of_the_mean_size": 2.3, "mean_absolute_difference_in_changes_between_members_as_percent_of_their_mean_size": null}, "CCSD(T) against ωB97M-V": {"on_each_member's_sign": {"agree": 3, "disagree": 0}, "on_each_pair's_order": {"agree": 0, "disagree": 0, "too_close_to_tell": 3}, "mean_difference": -1.9, "mean_absolute_difference_as_percent_of_the_mean_size": 3.0, "mean_absolute_difference_in_changes_between_members_as_percent_of_their_mean_size": null}}}, {"quantity": "the saddle point's enthalpy over the separate reactants at 298 K, in kJ/mol", "methods_and_checks": ["Single points, in Gaussian bases, on PBE0-D3(BJ) structures, with shared vibrational and spin–orbit terms. CCSD(T) is in a triple-zeta basis, with MP2's correction to quadruple zeta. A member may never have been made. The check that follows covers only the members that are marked as within it. A check on 9 measured activation energies (of β-hydride elimination from alkyls of B, Al and Ga, and of the decay of SiH4, Si2H6 and GeH4) missed its marks, as only 5 gave a saddle in PBE0. With ωB97M-V added for such saddles, 9 of the same cases give one, and ωB97M-V is off by a mean of 10 kJ/mol (6.3%), and most on Si2H6, whose saddle lies under its products. Its changes between like molecules are 83% off, and too few are clear for a verdict."], "members": [{"member": "SiH3(NiPr2)", "ωB97M-V": 285.4, "PBE0-D3(BJ)": 277.8, "r²SCAN-D4": 269.5, "ωB97M(2)": 286.7, "CCSD(T)": 285.6}, {"member": "GeH3(NiPr2)", "ωB97M-V": 265.7, "PBE0-D3(BJ)": 258.3, "r²SCAN-D4": 251.4, "ωB97M(2)": 266.6, "CCSD(T)": 265.0}, {"member": "SnH3(NiPr2)", "ωB97M-V": 257.0, "PBE0-D3(BJ)": 246.7, "r²SCAN-D4": 239.2, "ωB97M(2)": 257.2, "CCSD(T)": 254.6}], "agreement": {"margin": 4.0, "all methods": {"on_each_member's_sign": {"agree": 3, "disagree": 0}, "on_each_pair's_order": {"agree": 3, "disagree": 0}}, "PBE0-D3(BJ) against ωB97M-V": {"on_each_member's_sign": {"agree": 3, "disagree": 0}, "on_each_pair's_order": {"agree": 3, "disagree": 0}, "mean_difference": -8.43, "mean_absolute_difference_as_percent_of_the_mean_size": 3.1, "mean_absolute_difference_in_changes_between_members_as_percent_of_their_mean_size": 10.2}, "r²SCAN-D4 against ωB97M-V": {"on_each_member's_sign": {"agree": 3, "disagree": 0}, "on_each_pair's_order": {"agree": 3, "disagree": 0}, "mean_difference": -16.0, "mean_absolute_difference_as_percent_of_the_mean_size": 5.9, "mean_absolute_difference_in_changes_between_members_as_percent_of_their_mean_size": 12.3}, "ωB97M(2) against ωB97M-V": {"on_each_member's_sign": {"agree": 3, "disagree": 0}, "on_each_pair's_order": {"agree": 3, "disagree": 0}, "mean_difference": 0.8, "mean_absolute_difference_as_percent_of_the_mean_size": 0.3, "mean_absolute_difference_in_changes_between_members_as_percent_of_their_mean_size": 3.9}, "CCSD(T) against ωB97M-V": {"on_each_member's_sign": {"agree": 3, "disagree": 0}, "on_each_pair's_order": {"agree": 3, "disagree": 0}, "mean_difference": -0.967, "mean_absolute_difference_as_percent_of_the_mean_size": 0.4, "mean_absolute_difference_in_changes_between_members_as_percent_of_their_mean_size": 9.2}}}]}